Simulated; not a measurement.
{"formula": "CuAl", "space_group": "C2/m", "property": "phonon spectrum", "method": {"name": "harmonic phonons by finite displacements in r²SCAN", "program": "The DFT code for the forces and phonopy 4.13 for the interpolation, with our own scripts for the force constants and sums", "known_error": "In our tests on crystals that r²SCAN makes metals without moments, the entropy at 298 K was typically 2% from the measured one and at worst 13% too low (13 crystals), the highest optical frequency at Γ, without any longitudinal shift, typically 4% and at worst 14% (14), and the zone's boundary wasn't tested."}, "notes": ["The force constants are from frozen waves at 14 distinct wavevectors, on a superlattice that is at least 13 Å across.", "The electrons are smeared by 0.15 eV, which weakens any anomaly that comes from the Fermi surface.", "The sums over the modes are given whether or not the crystal survives to each temperature, and leave out anharmonicity, thermal expansion and the electrons' part.", "The k-points can move a metal's low modes far: in our tests a denser mesh raised one by half in one metal, and made a large imaginary one real in another.", "An instability that the Fermi surface causes between the calculated wavevectors could be missed, as could a weak one to a uniform strain.", "The Debye temperature is that of a Debye spectrum with the same mean frequency, and can lie far from the usual one, which rests on the sound waves.", "The dispersion's lines are in the reciprocal axes of the conventional cell, and run from Γ up to the wave that doubles the primitive cell. A point with * is interpolated, which is least sure for the lowest branches, and can make a real mode imaginary.", "Wavevectors q are in the reciprocal axes of the conventional cell."], "values": {"has_imaginary_modes": false, "highest_frequency_cm-1": 401, "optical_frequencies_at_gamma_cm-1": [109, 132, 137, 139, 150, 152, 157, 161, 171, 173, 182, 187, 190, 212, 226, 231, 236, 249, 253, 269, 278, 298, 336, 344, 351, 352, 397], "frequencies_at_zone_boundary_cm-1": {"q = (0, 0, 1/2)": [81, 90, 96, 104, 115, 128, 133, 156, 157, 162, 163, 164, 168, 176, 188, 198, 217, 219, 233, 236, 249, 258, 259, 274, 306, 340, 340, 340, 354, 401], "q = (1, 0, 1/2)": [82, 85, 101, 104, 127, 132, 139, 145, 146, 151, 152, 171, 174, 177, 185, 190, 224, 230, 239, 247, 251, 251, 264, 269, 294, 334, 344, 347, 352, 396], "q = (1, 0, 0)": [91, 94, 104, 106, 113, 117, 134, 140, 157, 161, 167, 170, 185, 196, 198, 207, 220, 221, 226, 245, 249, 254, 258, 266, 302, 340, 340, 342, 355, 398], "q = (1/2, 1/2, 0)": [102, 112, 121, 127, 132, 138, 142, 147, 148, 156, 159, 168, 168, 187, 192, 206, 213, 213, 231, 241, 242, 263, 281, 281, 288, 340, 354, 363, 363, 398], "q = (1/2, 1/2, 1/2)": [103, 122, 123, 133, 139, 141, 143, 147, 148, 152, 156, 163, 170, 188, 189, 205, 206, 207, 235, 240, 258, 262, 264, 282, 293, 342, 358, 360, 364, 397]}, "dispersion_cm-1": {"(ζ, 0, 0)": {"ζ = 0": [0, 0, 0, 109, 132, 137, 139, 150, 152, 157, 161, 171, 173, 182, 187, 190, 212, 226, 231, 236, 249, 253, 269, 278, 298, 336, 344, 351, 352, 397], "ζ = 1/2": [56, 62, 103, 111, 124, 133, 135, 140, 142, 158, 165, 170, 177, 183, 185, 207, 218, 229, 232, 237, 250, 258, 268, 270, 301, 337, 342, 347, 354, 398], "ζ = 1": [91, 94, 104, 106, 113, 117, 134, 140, 157, 161, 167, 170, 185, 196, 198, 207, 220, 221, 226, 245, 249, 254, 258, 266, 302, 340, 340, 342, 355, 398]}, "(0, ζ, 0)": {"ζ = 0": [0, 0, 0, 109, 132, 137, 139, 150, 152, 157, 161, 171, 173, 182, 187, 190, 212, 226, 231, 236, 249, 253, 269, 278, 298, 336, 344, 351, 352, 397], "ζ = 1/2": [104, 111, 121, 125, 134, 137, 143, 149, 149, 155, 159, 164, 174, 190, 195, 202, 203, 221, 236, 237, 240, 261, 280, 281, 288, 341, 353, 360, 363, 397], "ζ = 1": [91, 94, 104, 106, 113, 117, 134, 140, 157, 161, 167, 170, 185, 196, 198, 207, 220, 221, 226, 245, 249, 254, 258, 266, 302, 340, 340, 342, 355, 398]}, "(0, 0, ζ)": {"ζ = 0": [0, 0, 0, 109, 132, 137, 139, 150, 152, 157, 161, 171, 173, 182, 187, 190, 212, 226, 231, 236, 249, 253, 269, 278, 298, 336, 344, 351, 352, 397], "ζ = 1/4*": [51, 55, 92, 109, 128, 129, 135, 135, 154, 158, 163, 167, 176, 179, 186, 201, 214, 227, 229, 234, 249, 255, 266, 276, 302, 336, 342, 347, 353, 399], "ζ = 1/2": [81, 90, 96, 104, 115, 128, 133, 156, 157, 162, 163, 164, 168, 176, 188, 198, 217, 219, 233, 236, 249, 258, 259, 274, 306, 340, 340, 340, 354, 401]}}, "density_of_states": {"bin_width_cm-1": 25, "percent_of_modes": [0, 0, 1, 3, 9, 15, 15, 9, 7, 10, 8, 5, 0, 6, 7, 3, 0]}, "mean_frequency_cm-1": 213, "mean_frequency_by_element_cm-1": {"Cu": 168, "Al": 258}, "debye_temperature_of_the_mean_frequency_K": 409, "widest_gap_cm-1": 32, "branch_groups": [{"branches": 25, "range_cm-1": [0, 306], "kinetic_energy_percent": {"Cu": 58, "Al": 42}}, {"branches": 4, "range_cm-1": [334, 364], "kinetic_energy_percent": {"Al": 88, "Cu": 12}}, {"branches": 1, "range_cm-1": [396, 401], "kinetic_energy_percent": {"Al": 87, "Cu": 13}}], "zero_point_energy_meV_per_atom": 39.6, "vibrational_free_energy_meV_per_atom": {"50 K": 39, "100 K": 37, "200 K": 23, "298 K": 0, "600 K": -115, "1000 K": -326}, "vibrational_entropy_J_per_K_mol_atoms": {"50 K": 1.5, "100 K": 7.2, "200 K": 18.9, "298 K": 27.5, "600 K": 44.1, "1000 K": 56.6}, "isochoric_heat_capacity_J_per_K_mol_atoms": {"50 K": 4.3, "100 K": 12.8, "200 K": 20.3, "298 K": 22.6, "600 K": 24.3, "1000 K": 24.7}, "isochoric_specific_heat_at_298_K_J_per_g_K": 0.5, "mean_on_site_force_constant_N_per_m": {"Cu": 119, "Al": 116}, "rms_displacement_along_one_axis_at_298_K_Å": {"Cu": 0.078, "Al": 0.084}, "rms_displacement_along_one_axis_at_0_K_Å": {"Cu": 0.042, "Al": 0.053}, "rms_displacement_by_axis_at_298_K_Å": {"Cu": {"a": 0.082, "b": 0.076, "c": 0.08}, "Al": {"a": 0.086, "b": 0.081, "c": 0.086}}}, "measured": ["Measured: heat capacity 48.2 J/(mol K) (298 K)."], "structure": {"cell": {"a": 11.989, "b": 4.064, "c": 6.859, "beta": 124.98}, "sites": [["Cu", "2a", 0, 0, 0], ["Cu", "4i", 0.1088, 0, 0.4455], ["Cu", "4i", 0.2579, 0, 0.2753], ["Al", "2d", 0, 0.5, 0.5], ["Al", "4i", 0.1557, 0, 0.8499], ["Al", "4i", 0.3773, 0, 0.7591]], "relaxed_in": "r²SCAN", "starting_structure": "a measured one from the Crystallography Open Database"}, "ground_state": {"method": "r²SCAN", "program": "dft", "energy_above_hull_meV_per_atom": 0, "magnetic_order": "none"}, "notes_on_the_results": {"notes": ["The zone's boundary is listed only where a wave doubles the cell. The softest mode there has 74% of its kinetic energy on Cu and 26% on Al, and moves the atoms mostly along a. Cu moves furthest."]}, "run_times": {"this_property": ["r²SCAN single point, 188 runs: from 24 s (10 atoms, 768 k-points) to 8.4 min (40 atoms, 192 k-points) on 16 vCPUs, summing to 7.5 h.", "phonopy, phonon spectrum and thermal properties from given force constants (10 atoms): 2 s on 4 vCPUs (AMD EPYC).", "phonopy, phonon density of states from given force constants (10 atoms): 2 s on 4 vCPUs (AMD EPYC).", "phonopy, phonon dispersion from given force constants (10 atoms): 2 s on 4 vCPUs (AMD EPYC).", "Together these used 119 vCPU-hours."]}}